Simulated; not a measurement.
{"formula": "Ba3Zn5Sc2O11", "space_group": "F-43m", "property": "band gap under pressure", "method": {"name": "r²SCAN, from cells of slightly less and more volume with the shape and atoms relaxed, at 0 K", "program": "dft", "known_error": "In our tests of r²SCAN on nine mostly stiff crystals without moments, the gap's dE/d ln V was on average 1.0 eV from the measured one and its dE/dP 7 meV per GPa, though a soft crystal's error per GPa can be many times that."}, "notes": ["The remaining notes are on the crystal's structure and ground state.", "The gap in r²SCAN is typically 20 to 30% too narrow, by our tests."], "structure": {"cell": {"a": 13.262}, "sites": [["Ba", "24f", 0.2065, 0, 0], ["Zn", "16e", 0.4163, 0.4163, 0.4163], ["Zn", "24g", 0.0804, 0.25, 0.25], ["Sc", "16e", 0.6662, 0.6662, 0.6662], ["O", "4a", 0, 0, 0], ["O", "4b", 0.5, 0.5, 0.5], ["O", "16e", 0.1578, 0.1578, 0.1578], ["O", "16e", 0.8272, 0.8272, 0.8272], ["O", "48h", 0.1656, 0.1656, 0.5055]], "relaxed_in": "r²SCAN", "starting_structure": "a guess, made by putting other elements into another crystal's structure, and relaxing or resizing it with learned potentials"}, "values": {"gap_slope_with_pressure_meV_per_GPa": 15.7, "gap_slope_with_log_volume_eV": -1.8, "least_direct_gap_slope_with_log_volume_eV": -1.8, "hydrostatic_bulk_modulus_GPa": 114}, "ground_state": {"method": "r²SCAN", "program": "dft", "energy_above_hull_meV_per_atom": 0, "band_gap_eV": 3.04, "magnetic_order": "none"}, "notes_on_the_results": {"notes": ["With 2% less and more volume (steps of 0.02 in ln V), and the shape and atoms relaxed, the pressure changes by +2.39 and −2.18 GPa, which is a bulk modulus of 114 GPa.", "The r²SCAN gap changes by +33 meV when squeezed and by −39 meV when stretched, so dE/d ln V is −1.80 eV and dE/dP is 15.7 meV per GPa.", "The gap stays direct, so the least direct gap has nearly the same slope."]}, "run_times": {"this_property": ["r²SCAN relaxation in a fixed cell, 3 runs (42 atoms, 4×4×4 k-mesh): from 21 s (2 steps) to 40 s (5 steps) on 16 vCPUs (AMD EPYC), summing to 98 s.", "r²SCAN single point with band energies, 3 runs (42 atoms, 16 k-points): from 13 s (bands at 8 k-points) to 19 s (bands at 16 k-points) on 16 vCPUs (AMD EPYC), summing to 49 s.", "Together these used 39 vCPU-minutes."]}}